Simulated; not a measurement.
{"formula": "Zr7N8", "space_group": "P-1", "property": "plasma frequency and Fermi velocity", "method": {"name": "r²SCAN", "program": "The DFT code and BoltzTraP2 26.3.1", "known_error": "In our tests on 28 metals, its plasma frequencies missed the measured ones by 13% in the median and were mostly too high, most of all in the magnets Fe and FeSn, at 1.7 and 2.6 times the measured."}, "notes": ["BoltzTraP2 interpolated the bands from 4601 irreducible k-points. The sums over the Fermi surface are at 300 K, without spin–orbit coupling. The plasma frequency is Drude's, unscreened. All electrons are taken to have one mean free path λ, which isn't calculated. Correlations that make electrons heavier are left out."], "structure": {"cell": {"a": 5.576, "b": 5.594, "c": 6.462, "alpha": 89.96, "beta": 106.94, "gamma": 99.75}, "sites": [["Zr", "1a", 0, 0, 0], ["Zr", "2i", 0.0051, 0.4983, 0.2576], ["Zr", "2i", 0.4789, 0.2492, 0.8664], ["Zr", "2i", 0.4931, 0.2361, 0.3766], ["N", "2i", 0.2492, 0.3765, 0.0651], ["N", "2i", 0.2594, 0.393, 0.5634], ["N", "2i", 0.2613, 0.8646, 0.3042], ["N", "2i", 0.2634, 0.8689, 0.8275]], "relaxed_in": "r²SCAN", "starting_structure": "a calculated one from the Open Quantum Materials Database"}, "values": {"plasma_frequency_eV": 4.46, "rms_fermi_velocity_1e5_m_per_s": 6.49, "resistivity_times_mean_free_path_1e-16_ohm_m2": 16.9, "lowest_plasma_frequency_eV": 3.65, "highest_plasma_frequency_eV": 5.15, "resistivity_times_mean_free_path_along_best_axis_1e-16_ohm_m2": 13.0, "resistivity_times_mean_free_path_along_worst_axis_1e-16_ohm_m2": 22.8}, "ground_state": {"method": "r²SCAN", "program": "dft", "energy_above_hull_meV_per_atom": 3, "magnetic_order": "none"}, "notes_on_the_results": {"notes": ["The plasma frequency is 5.15 eV at 17° from the normal to the ab plane, 4.45 at 41° from a and 3.65 at 29° from b, with a root mean square of 4.46.", "The resistivity times λ is 13.0 × 10⁻¹⁶ Ω m² at 19° from the normal to the ab plane, 17.6 at 37° from a and 22.8 at 25° from b, with a harmonic mean of 16.9."]}, "run_times": {"this_property": ["r²SCAN single point with band energies, 10 runs (15 atoms, 245 k-points): from 14 s (bands at 320 k-points) to 53 s (bands at 1,534 k-points) on 16 vCPUs (AMD EPYC), summing to 4.8 min.", "BoltzTraP2, band interpolation and Boltzmann transport, 3 runs (15 atoms, 4 bands): from 5 s (211 irreducible k-points) to 14 s (1,640 irreducible k-points) on 4 vCPUs (AMD EPYC), summing to 26 s.", "BoltzTraP2, band interpolation and Boltzmann transport (15 atoms, 4 bands, 4,601 irreducible k-points): 45 s on 32 vCPUs (Intel Xeon).", "Together these used 1.7 vCPU-hours."]}}